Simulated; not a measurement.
{"material": "amorphous SiO₂/largely crystalline HfO₂ with an oxide layer of 75% P and 25% Zr", "family": "dipole layers between amorphous silica and largely crystalline hafnia", "design": {"dopant": "Zr", "codopant": "P", "share": 75}, "added_cations_1e14_per_cm2": {"P": 5.44, "Zr": 1.81}, "method": "Learned potentials made this structure. NEP89 quenched the two films, and PET-MAD relaxed them, and then, with every mass set to 25 u, melted the middle of the stack at 5000 K, held it at 3200 K for 4.5 ps, cooled it to 1400 K in 9 ps and then to 100 K, and relaxed it. r²SCAN at 500 eV (PAW, Γ point, dipole correction) then relaxed it for up to 12 steps, towards 0.12 eV/Å. Atoms tagged 0 stayed where the potentials put them, and those tagged 2 moved as one body. The undoped stacks' and crystalline oxides' values were calculated beforehand in the DFT code, with the same PAW files. A threshold shift is the vacuum step of a blank, which is the same stack with a layer of HfO₂, less this stack's. In trials with P alone, no chain of bonds joined the silica to the hafnia in 3 of 16 cells. The shift of such a cell is that of two separate faces with the oxide between them, and not of a bonded gate stack.", "check_against_measurements": "This method missed its check: for six elements, differences between mean shifts were 0.32 V off, where 0.25 was allowed and predicting no change gives 0.44. That supports a large change's direction, and not its size. The other quantities are unchecked. No measured shift was compared for P. No measured shift was compared for Zr.", "limits": "There is no silicon channel, gate metal or fixed charge, and the layer was put at the interface by hand. The potentials have no explicit long-range electrostatics. PET-MAD's energies favour large dipoles more than r²SCAN's do, so it probably exaggerates differences between layers. The slab's free faces can set its gap. The melt's height is fixed by an assumed volume for each oxide, which the added thickness mostly repeats.", "note": "This is one small glass. Its step scatters from glass to glass by 0.6 to 1.2 V, depending on the layer, so only the mean of many is a prediction. A state's shares are as the DFT code divides it among the atoms, and another division would give other shares.", "zero_of_the_shifts": "The blank only adds HfO₂ to HfO₂, which should shift nothing, yet its vacuum step lies 0.26 ± 0.05 V from that of the stack with no layer, for an unknown cause. So the zero of these shifts is unsure by about that much, and those from the blank were mostly more negative than the measured ones.", "threshold_shift_of_all_cells_V": {"mean": -0.471, "standard_error": 0.108, "cells": 128, "mean_from_the_stack_with_no_layer": -0.206}, "r2SCAN": {"vacuum_step_hafnia_less_silica_eV": -0.882, "slab_gap_eV": 3.903, "highest_filled_state_shares": {"Si": 0.0, "O": 0.95, "Hf": 0.05, "P": 0.0, "Zr": 0.0}, "lowest_empty_state_shares": {"Si": 0.0, "O": 0.41, "Hf": 0.48, "P": 0.01, "Zr": 0.1}, "threshold_shift_V": -0.359, "largest_force_left_eV_per_angstrom": 0.086, "dopants": {"P": {"effective_coordination_number": 3.95, "oxygen_bond_angstrom": 1.534, "share_of_its_oxygens_on_Si": 0.13, "share_of_its_oxygens_on_Hf": 0.57}, "Zr": {"effective_coordination_number": 5.77, "oxygen_bond_angstrom": 2.079, "share_of_its_oxygens_on_Si": 0.0, "share_of_its_oxygens_on_Hf": 0.5}}, "Si_O_Si_bridges": 45, "oxygens_on_one_Si": 6, "O_O_bonds": 0}, "structure_from_the_learned_potentials": {"cell_angstrom": [10.5, 10.5, 30.0], "elements": "Si Si O O O O Si Si O Si Si Si O O Si O O O O O Si Si Si O Si Si O O Si Si O Si O O O O O Si Si O O O O O O O O O O O Si O Si O O O Si O O O Si O O O O O O O O Si Si O O O O O Hf Hf Hf O O O Hf O O O O O Hf O Hf O Hf O O O O Hf O O Hf O Hf Hf Hf O O Hf Hf O Hf O O O O O Hf O O O O O Hf Hf Hf O Hf O Hf O O O O O O Hf O O O O O Hf O Hf O O O O O O P O O O O O O P P Zr O P O P P O Zr O O O O", "tags": "111011101000100000101010100111110001000011100110010010100101111001100101112111111212122221212121122212221112112222121112212121122211112222221121111111111111111111111111111", "positions_angstrom": [[6.517, 3.246, 12.546], [8.517, 0.66, 9.201], [1.799, 5.741, 9.603], [2.651, 1.291, 7.25], [5.499, 1.998, 12.209], [8.941, 0.122, 12.615], [5.148, 0.456, 12.48], [8.625, 1.405, 6.14], [8.142, 8.206, 12.866], [2.862, 2.906, 7.18], [1.826, 6.92, 8.533], [10.411, 3.842, 6.09], [2.772, 9.304, 15.246], [6.499, 3.457, 7.413], [7.624, 4.631, 7.457], [4.256, 3.054, 6.258], [7.015, 5.874, 6.634], [8.949, 10.359, 5.718], [6.392, 10.177, 13.153], [7.37, 8.236, 5.592], [8.926, 1.626, 12.047], [3.783, 0.12, 7.287], [2.774, 4.492, 9.944], [3.461, 9.398, 6.256], [7.908, 9.693, 13.42], [7.291, 8.768, 8.798], [8.755, 1.414, 7.783], [9.752, 4.092, 10.798], [0.454, 3.591, 11.772], [8.275, 4.783, 10.57], [10.003, 8.582, 16.34], [3.412, 9.52, 10.282], [2.096, 7.242, 5.387], [6.136, 8.044, 7.908], [7.091, 1.838, 5.654], [3.638, 7.914, 10.585], [9.135, 4.276, 7.003], [0.604, 6.722, 5.874], [6.324, 7.329, 6.444], [3.176, 3.6, 8.638], [5.756, 4.204, 13.589], [8.351, 1.615, 10.507], [7.937, 2.52, 12.994], [7.843, 4.937, 9.021], [9.776, 2.42, 5.508], [7.579, 8.157, 10.242], [1.25, 8.343, 9.041], [1.421, 3.504, 6.673], [3.222, 7.095, 7.71], [1.893, 3.631, 11.028], [3.409, 7.758, 6.232], [8.639, 8.682, 7.839], [8.632, 7.722, 11.398], [4.869, 7.239, 5.723], [1.879, 9.952, 10.758], [10.0, 7.893, 5.609], [8.78, 8.806, 6.19], [9.92, 10.343, 9.548], [7.026, 10.352, 9.046], [5.387, 6.743, 12.387], [4.048, 6.596, 11.478], [8.567, 6.139, 11.384], [6.995, 4.05, 11.228], [5.224, 0.85, 7.063], [3.758, 9.966, 8.748], [0.565, 4.359, 13.254], [4.095, 5.24, 10.523], [0.204, 5.249, 5.254], [0.657, 6.54, 7.491], [0.503, 9.271, 10.136], [5.748, 2.313, 6.541], [10.13, 8.306, 11.119], [9.767, 10.144, 19.83], [4.685, 5.125, 16.006], [7.948, 2.471, 24.741], [0.503, 2.399, 18.663], [4.558, 5.782, 13.978], [1.109, 1.68, 16.862], [2.976, 4.699, 17.093], [9.042, 3.642, 20.386], [5.792, 0.281, 18.743], [2.698, 5.975, 24.735], [6.077, 7.626, 20.493], [10.39, 2.474, 24.684], [0.469, 3.251, 15.602], [7.95, 5.969, 24.736], [2.691, 9.474, 24.739], [10.344, 7.726, 22.727], [9.094, 7.723, 24.314], [7.448, 6.213, 16.497], [6.508, 9.47, 23.214], [8.02, 1.602, 19.38], [9.095, 0.72, 24.316], [1.042, 7.862, 18.779], [7.621, 4.217, 22.924], [0.395, 6.046, 20.805], [6.354, 9.671, 21.003], [3.842, 0.722, 24.314], [5.094, 0.721, 22.729], [7.623, 0.718, 22.928], [0.913, 0.782, 20.012], [5.094, 7.72, 22.727], [3.842, 7.724, 24.311], [3.844, 4.223, 24.316], [7.9, 10.057, 19.122], [4.552, 7.582, 15.179], [6.626, 2.58, 21.094], [1.258, 5.976, 23.208], [2.732, 8.939, 19.219], [2.713, 4.538, 20.36], [6.508, 5.97, 23.213], [7.622, 7.722, 22.926], [5.094, 4.221, 22.731], [10.345, 0.722, 22.728], [8.2, 8.182, 20.19], [10.391, 5.975, 24.681], [0.713, 4.162, 20.069], [4.246, 7.923, 19.924], [1.188, 2.451, 21.095], [2.372, 7.726, 22.92], [2.373, 0.725, 22.922], [1.296, 9.252, 20.94], [6.507, 2.468, 23.214], [4.612, 4.296, 20.462], [1.255, 9.475, 23.209], [6.092, 2.831, 16.838], [5.044, 0.74, 20.611], [10.386, 9.475, 24.683], [1.259, 2.474, 23.211], [2.697, 2.474, 24.74], [2.406, 4.656, 15.0], [4.473, 4.94, 18.485], [6.004, 5.788, 21.122], [2.997, 2.717, 17.235], [5.133, 9.47, 24.682], [9.095, 4.219, 24.311], [5.139, 2.47, 24.688], [5.14, 5.974, 24.687], [7.943, 9.471, 24.747], [2.373, 4.224, 22.924], [6.935, 3.915, 19.109], [4.824, 1.674, 17.623], [10.345, 4.22, 22.726], [10.236, 7.92, 20.489], [1.194, 5.12, 18.016], [10.429, 0.455, 15.677], [4.53, 10.293, 11.169], [3.833, 8.699, 17.422], [3.908, 0.282, 13.559], [2.31, 1.245, 15.164], [7.752, 2.96, 19.999], [3.233, 0.149, 20.242], [4.531, 2.441, 19.601], [6.612, 6.536, 18.718], [7.441, 8.56, 17.65], [3.05, 6.143, 12.719], [4.543, 0.456, 15.986], [3.404, 0.258, 15.0], [0.876, 4.475, 14.778], [6.162, 4.765, 17.332], [9.134, 6.704, 18.224], [9.362, 9.965, 16.111], [2.394, 7.031, 16.357], [7.699, 7.078, 17.751], [3.467, 8.114, 16.079], [0.148, 5.709, 15.336], [0.361, 6.842, 17.093], [1.718, 0.15, 18.182], [8.258, 9.778, 15.014], [10.48, 2.086, 12.133], [8.714, 0.112, 17.324]]}, "structure_after_r2SCAN": {"cell_angstrom": [10.5, 10.5, 30.0], "elements": "Si Si O O O O Si Si O Si Si Si O O Si O O O O O Si Si Si O Si Si O O Si Si O Si O O O O O Si Si O O O O O O O O O O O Si O Si O O O Si O O O Si O O O O O O O O Si Si O O O O O Hf Hf Hf O O O Hf O O O O O Hf O Hf O Hf O O O O Hf O O Hf O Hf Hf Hf O O Hf Hf O Hf O O O O O Hf O O O O O Hf Hf Hf O Hf O Hf O O O O O O Hf O O O O O Hf O Hf O O O O O O P O O O O O O P P Zr O P O P P O Zr O O O O", "tags": "111011101000100000101010100111110001000011100110010010100101111001100101112111111212122221212121122212221112112222121112212121122211112222221121111111111111111111111111111", "positions_angstrom": [[6.525, 3.25, 12.513], [8.513, 0.662, 9.197], [1.794, 5.742, 9.603], [2.651, 1.291, 7.25], [5.512, 2.015, 12.132], [8.903, 0.103, 12.507], [5.142, 0.479, 12.395], [8.625, 1.405, 6.14], [8.128, 8.198, 12.849], [2.862, 2.906, 7.18], [1.826, 6.92, 8.533], [10.411, 3.842, 6.09], [2.702, 9.377, 15.065], [6.499, 3.457, 7.413], [7.624, 4.631, 7.457], [4.256, 3.054, 6.258], [7.015, 5.874, 6.634], [8.949, 10.359, 5.718], [6.358, 10.181, 13.077], [7.37, 8.236, 5.592], [8.915, 1.629, 12.008], [3.783, 0.12, 7.287], [2.778, 4.494, 9.927], [3.461, 9.398, 6.256], [7.87, 9.701, 13.341], [7.291, 8.768, 8.798], [8.755, 1.414, 7.783], [9.769, 4.069, 10.707], [0.454, 3.568, 11.691], [8.298, 4.785, 10.552], [10.06, 8.62, 16.007], [3.399, 9.521, 10.263], [2.096, 7.242, 5.387], [6.136, 8.044, 7.908], [7.091, 1.838, 5.654], [3.614, 7.914, 10.52], [9.135, 4.276, 7.003], [0.604, 6.722, 5.874], [6.324, 7.329, 6.444], [3.176, 3.6, 8.638], [5.749, 4.207, 13.541], [8.34, 1.65, 10.472], [7.936, 2.514, 12.971], [7.843, 4.937, 9.021], [9.776, 2.42, 5.508], [7.593, 8.141, 10.231], [1.24, 8.345, 9.028], [1.421, 3.504, 6.673], [3.222, 7.095, 7.71], [1.912, 3.602, 10.989], [3.409, 7.758, 6.232], [8.639, 8.682, 7.839], [8.645, 7.712, 11.39], [4.869, 7.239, 5.723], [1.875, 9.956, 10.746], [10.0, 7.893, 5.609], [8.78, 8.806, 6.19], [9.912, 10.345, 9.547], [7.026, 10.352, 9.046], [5.401, 6.755, 12.277], [4.055, 6.602, 11.388], [8.626, 6.127, 11.374], [7.017, 4.072, 11.218], [5.224, 0.85, 7.063], [3.758, 9.966, 8.748], [0.529, 4.387, 13.125], [4.117, 5.244, 10.446], [0.204, 5.249, 5.254], [0.657, 6.54, 7.491], [0.5, 9.273, 10.13], [5.748, 2.313, 6.541], [10.138, 8.307, 11.118], [9.712, 10.255, 19.755], [4.598, 5.198, 15.854], [7.986, 2.564, 24.461], [0.452, 2.465, 18.454], [4.553, 5.814, 13.864], [1.03, 1.715, 16.668], [2.93, 4.754, 16.982], [9.05, 3.713, 20.132], [5.815, 0.387, 18.497], [2.736, 6.069, 24.454], [6.049, 7.717, 20.203], [10.428, 2.567, 24.404], [0.35, 3.284, 15.445], [7.988, 6.063, 24.456], [2.73, 9.568, 24.458], [10.382, 7.82, 22.447], [9.133, 7.816, 24.033], [7.267, 6.385, 16.139], [6.546, 9.564, 22.933], [8.035, 1.72, 19.022], [9.134, 0.813, 24.036], [0.954, 7.951, 18.552], [7.659, 4.311, 22.644], [0.384, 6.146, 20.548], [6.375, 9.748, 20.736], [3.88, 0.815, 24.034], [5.132, 0.814, 22.449], [7.661, 0.812, 22.648], [0.874, 0.882, 19.802], [5.133, 7.813, 22.447], [3.88, 7.817, 24.031], [3.882, 4.316, 24.035], [7.92, 10.149, 18.867], [4.492, 7.663, 14.97], [6.677, 2.63, 20.811], [1.296, 6.069, 22.928], [2.677, 9.009, 19.001], [2.702, 4.638, 20.075], [6.546, 6.063, 22.932], [7.66, 7.816, 22.646], [5.132, 4.315, 22.45], [10.384, 0.815, 22.448], [8.194, 8.245, 19.853], [10.429, 6.068, 24.401], [0.679, 4.254, 19.828], [4.191, 7.998, 19.713], [1.226, 2.554, 20.838], [2.41, 7.82, 22.639], [2.411, 0.819, 22.642], [1.315, 9.342, 20.688], [6.545, 2.561, 22.934], [4.598, 4.395, 20.233], [1.294, 9.569, 22.928], [6.026, 2.918, 16.614], [5.045, 0.806, 20.352], [10.424, 9.569, 24.403], [1.297, 2.568, 22.93], [2.735, 2.568, 24.459], [2.326, 4.66, 14.901], [4.49, 5.03, 18.282], [6.027, 5.889, 20.839], [2.934, 2.775, 17.092], [5.171, 9.564, 24.401], [9.133, 4.313, 24.031], [5.177, 2.564, 24.407], [5.179, 6.068, 24.407], [7.982, 9.565, 24.466], [2.411, 4.318, 22.644], [6.967, 4.041, 18.847], [4.78, 1.762, 17.413], [10.383, 4.314, 22.445], [10.209, 8.025, 20.271], [1.118, 5.188, 17.822], [10.451, 0.505, 15.322], [4.554, 10.281, 11.096], [3.785, 8.75, 17.218], [3.863, 0.341, 13.413], [2.293, 1.344, 15.007], [7.764, 3.044, 19.708], [3.236, 0.25, 19.918], [4.532, 2.538, 19.403], [6.522, 6.699, 18.387], [7.41, 8.721, 17.331], [3.046, 6.148, 12.611], [4.497, 0.493, 15.828], [3.354, 0.321, 14.846], [0.807, 4.503, 14.649], [6.147, 4.858, 17.086], [9.007, 6.757, 17.821], [9.445, 10.015, 15.866], [2.335, 7.091, 16.138], [7.591, 7.226, 17.391], [3.404, 8.174, 15.876], [0.07, 5.746, 15.153], [0.305, 6.9, 16.871], [1.619, 0.191, 17.95], [8.2, 9.883, 14.926], [10.473, 2.074, 12.084], [8.999, 0.139, 17.185]]}, "run_times": ["melt and quench of 2 cells with the learned potential PET-MAD, 64 runs (171 atoms): 2,041 to 5,690 s each on 4 vCPUs (AMD EPYC, Intel Xeon).", "r²SCAN relaxation, 128 runs (171 atoms): 149 to 889 s each on 16 vCPUs (AMD EPYC, Intel Xeon).", "HSE06 single point, 4 runs (171 atoms): 454 to 640 s each on 16 vCPUs (AMD EPYC, Intel Xeon)."]}